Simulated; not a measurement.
{"material": "Pd(001) on NaTaO₃(010) (orthorhombic perovskite structure)", "family": "metal films on oxides and halides", "design": {"metal": "Pd(001)", "substrate": "NaTaO3(010)"}, "interface": "Pd(001) on NaTaO₃(010) (orthorhombic perovskite structure)", "metal_structure": "fcc", "model": "A clean film on a clean face, at 0 K. It is strained to a common cell with at least six of its atoms to a layer, and never to a smaller one or a multiple of that, even where the two lattices match, so it usually meets the face at many different sites. The work of adhesion is the work to part them, or twice the metal's surface energy if that is less. The contact angle follows from it by the Young–Dupré equation.", "method": "r²SCAN+rVV10 with PAW at 450 eV, in the DFT code. The learned potential PET-MAD searched for the face's reconstruction and the film's placing, and DFT relaxed the lowest that it found, with the ceramic's lower half held and the film's outer layers rigid. There is no dipole correction. The ceramic's surface energy is that of the lowest reconstruction that PET-MAD found in short searches of the face's smallest cell and of larger ones, by r²SCAN+rVV10, with its own PAW datasets and a smooth cutoff centred on 540 eV. It was relaxed on the slab's top, and the underside's share was taken off, so that the value is for a slab with it on both faces. A longer search might lower it. Each material's crystal, the ceramic's surface energy, the metal's and an insulator's band edges were calculated once beforehand, and aren't among this design's timed runs. The crystals and edges are from the DFT code, and a surface energy whose method isn't given above is from the DFT code.", "check_against_measurements": {"summary": "The work of adhesion was compared with published wetting, mostly read at second hand (Harding 1970, Ogino 1973, Li 1992, Gladkikh 2015, and others). Nearly all is of liquid drops, whose works were divided by 0.78, the median ratio of the liquids' measured tensions to the calculated surface energies. On 46 pairs, changes were 0.73 J/m² off, against 0.84 for predicting none, but changes of substrate alone were no better than predicting none, and Fe, Co and Ni on silica came out about 1 J/m² too low. So the least change is supported only for a change of metal. A single contact angle, fitted to all pairs, does better, at 0.60. Pairs that reacted in the laboratory were left out, though some are allowed here, such as Ti on MgO. The angle was not scored, and the height and the barrier are unchecked. Three pairs that were found later, on Y₂O₃ and BaTiO₃, were missed by 0.4 to 0.6 J/m², and leave those figures nearly as they are. Only 16 of the listed crystals were compared, so the rest are unchecked, as are films of Sb, Bi and compounds.", "properties": {"work of adhesion": {"bar": "missed, with an error in a change of 0.73 J/m² where at most 0.45 was allowed, and 73% of signs right where 80% were needed", "least_change_taken_as_resolved": "0.8 J/m²"}}, "failed": {"a work of adhesion's change between two substrates": "an error in a change of 0.68 J/m², against a bar of 0.45 and 0.60 for predicting no change"}}, "warnings": ["This face is polar, so half of its outermost plane was moved to the slab's other side. A real one may be compensated otherwise.", "There is no Hubbard U, and no spin unless the metal is a magnet, so electrons that pass to the oxide's cations are poorly described."], "caution": "Some of these results are doubtful; see the notes after them.", "work_of_adhesion_J_per_m2": null, "work_to_part_J_per_m2": null, "work_to_part_before_sides_relax_J_per_m2": null, "work_to_part_by_PET_MAD_J_per_m2": null, "given_back_as_sides_relax_J_per_m2": null, "contact_angle_degrees": null, "metal_surface_energy_J_per_m2": 2.1, "ceramic_surface_energy_mean_of_both_faces_J_per_m2": 1.21, "first_layer_above_highest_ceramic_atom_angstrom": 2.18, "first_layer_to_nearest_ceramic_atom": {"Pd–Ta": {"least_angstrom": 3.53, "mean_angstrom": 3.94, "film_atoms": 16, "film_atoms_near_the_least": 8, "near_means_within_angstrom": 0.35}, "Pd–O": {"least_angstrom": 2.22, "mean_angstrom": 2.78, "film_atoms": 16, "film_atoms_near_the_least": 8, "near_means_within_angstrom": 0.35}, "Pd–Na": {"least_angstrom": 2.72, "mean_angstrom": 3.02, "film_atoms": 16, "film_atoms_near_the_least": 10, "near_means_within_angstrom": 0.35}}, "in_the_top_angstrom_of_a_cell_of_the_bare_face": "1 Na and 2 O, for the reconstruction under the film", "area_angstrom2": 119.6, "film_principal_strains": [0.0577, -0.0664], "angle_as_laid_between_film_shortest_in_plane_bond_and_face_shortest_repeat_degrees": 0.0, "k_mesh": [5, 1, 1], "electron_barrier_with_HSE06_edges_eV": null, "ceramic_HSE06_gap_on_its_mesh_eV": 4.28, "barrier_range_over_the_middle_atoms_eV": null, "barrier_definition": "The bulk's HSE06 conduction edge, lined up on the electrostatic potential at the slab's middle atoms, less the slab's r²SCAN+rVV10 Fermi level. The range is the span of those atoms' line-ups. That span is between single sites of a thin, relaxed slab, and isn't the mean's error. In 173 test designs the innermost atoms alone moved the mean by at most about 0.25 eV.", "bulk_HSE06_and_r2SCAN_edges_seconds_on_16_CPUs": 293, "crystals": ["NaTaO₃ is indexed in Pnma, with a = 5.504 Å, b = 7.742 Å, c = 5.435 Å, as DFT relaxed it. It started from the Crystallography Open Database's entry 2310716, which PET-MAD relaxed first."], "structure_relaxed_by_PET_MAD": {"cell_angstrom": [[5.435, 0.0, 0.0], [0.0, 22.015, 0.0], [0.0, 0.0, 34.482]], "elements": ["Ta", "Ta", "Ta", "Ta", "O", "O", "O", "O", "O", "O", "O", "O", "Na", "Na", "Na", "Na", "Na", "Na", "Na", "Na", "O", "O", "O", "O", "O", "O", "O", "O", "O", "O", "O", "O", "O", "O", "O", "O", "Ta", "Ta", "Ta", "Ta", "Ta", "Ta", "Ta", "Ta", "O", "O", "O", "O", "O", "O", "O", "O", "Na", "Na", "Na", "Na", "Na", "Na", "Na", "Na", "O", "O", "O", "O", "O", "O", "O", "O", "O", "O", "O", "O", "O", "O", "O", "O", "Ta", "Ta", "Ta", "Ta", "Ta", "Ta", "Ta", "Ta", "O", "O", "O", "O", "O", "O", "O", "O", "Na", "Na", "Na", "Na", "Na", "Na", "Na", "Na", "O", "O", "O", "O", "O", "O", "O", "O", "O", "O", "O", "O", "O", "O", "O", "O", "Ta", "Ta", "Ta", "Ta", "Ta", "Ta", "Ta", "Ta", "O", "O", "O", "O", "O", "O", "O", "O", "Na", "Na", "Na", "Na", "Na", "Na", "Na", "Na", "O", "O", "O", "O", "O", "O", "O", "O", "O", "O", "O", "O", "O", "O", "O", "O", "Ta", "Ta", "Ta", "Ta", "Pd", "Pd", "Pd", "Pd", "Pd", "Pd", "Pd", "Pd", "Pd", "Pd", "Pd", "Pd", "Pd", "Pd", "Pd", "Pd", "Pd", "Pd", "Pd", "Pd", "Pd", "Pd", "Pd", "Pd", "Pd", "Pd", "Pd", "Pd", "Pd", "Pd", "Pd", "Pd", "Pd", "Pd", "Pd", "Pd", "Pd", "Pd", "Pd", "Pd", "Pd", "Pd", "Pd", "Pd", "Pd", "Pd", "Pd", "Pd", "Pd", "Pd", "Pd", "Pd", "Pd", "Pd", "Pd", "Pd", "Pd", "Pd", "Pd", "Pd", "Pd", "Pd", "Pd", "Pd"], "positions_angstrom": [[1.242, 20.54, 6.962], [1.242, 4.029, 6.962], [1.242, 9.533, 6.962], [1.242, 15.036, 6.962], [2.192, 21.663, 5.887], [2.192, 5.152, 5.887], [2.192, 10.656, 5.887], [2.192, 16.16, 5.887], [0.294, 2.871, 5.948], [0.294, 8.375, 5.948], [0.294, 13.879, 5.948], [0.294, 19.383, 5.948], [3.816, 6.709, 6.636], [3.816, 12.213, 6.636], [3.816, 17.716, 6.636], [3.816, 1.205, 6.636], [3.951, 3.98, 5.5], [3.951, 9.484, 5.5], [3.951, 14.988, 5.5], [3.951, 20.492, 5.5], [5.234, 21.787, 7.498], [5.234, 5.275, 7.498], [5.234, 10.779, 7.498], [5.234, 16.283, 7.498], [2.85, 2.97, 7.484], [2.85, 8.474, 7.484], [2.85, 13.977, 7.484], [2.85, 19.481, 7.484], [1.143, 3.884, 9.1], [1.143, 9.388, 9.1], [1.143, 14.891, 9.1], [1.143, 20.395, 9.1], [1.625, 1.133, 9.268], [1.625, 6.637, 9.268], [1.625, 12.141, 9.268], [1.625, 17.645, 9.268], [0.058, 0.085, 9.435], [0.058, 5.589, 9.435], [0.058, 11.093, 9.435], [0.058, 16.596, 9.435], [2.795, 2.81, 9.454], [2.795, 8.314, 9.454], [2.795, 13.818, 9.454], [2.795, 19.322, 9.454], [4.304, 1.579, 9.598], [4.304, 7.083, 9.598], [4.304, 12.587, 9.598], [4.304, 18.091, 9.598], [3.91, 4.309, 9.819], [3.91, 9.813, 9.819], [3.91, 15.317, 9.819], [3.91, 20.821, 9.819], [2.743, 0.162, 11.366], [2.743, 5.666, 11.366], [2.743, 11.17, 11.366], [2.743, 16.674, 11.366], [5.417, 2.945, 11.358], [5.417, 8.448, 11.358], [5.417, 13.952, 11.358], [5.417, 19.456, 11.358], [0.402, 5.394, 11.372], [0.402, 10.897, 11.372], [0.402, 16.401, 11.372], [0.402, 21.905, 11.372], [2.32, 2.685, 11.369], [2.32, 8.188, 11.369], [2.32, 13.692, 11.369], [2.32, 19.196, 11.369], [3.858, 4.342, 13.015], [3.858, 9.846, 13.015], [3.858, 15.35, 13.015], [3.858, 20.854, 13.015], [4.294, 1.59, 13.015], [4.294, 7.094, 13.015], [4.294, 12.598, 13.015], [4.294, 18.102, 13.015], [2.717, 2.752, 13.304], [2.717, 8.256, 13.304], [2.717, 13.76, 13.304], [2.717, 19.263, 13.304], [0.0, 0.0, 13.304], [0.0, 5.504, 13.304], [0.0, 11.008, 13.304], [0.0, 16.511, 13.304], [1.575, 1.166, 13.628], [1.576, 6.67, 13.627], [1.575, 12.173, 13.628], [1.574, 17.676, 13.627], [1.142, 3.914, 13.589], [1.143, 9.418, 13.589], [1.142, 14.921, 13.589], [1.142, 20.426, 13.59], [2.706, 5.328, 15.259], [2.704, 10.826, 15.253], [2.698, 16.332, 15.26], [2.701, 21.834, 15.257], [0.027, 2.611, 15.249], [0.031, 8.119, 15.254], [0.028, 13.617, 15.248], [0.023, 19.116, 15.249], [5.029, 0.062, 15.252], [5.038, 5.565, 15.254], [5.036, 11.058, 15.256], [5.031, 16.568, 15.256], [3.121, 2.875, 15.252], [3.12, 8.378, 15.258], [3.119, 13.888, 15.254], [3.115, 19.384, 15.252], [1.2, 3.963, 16.804], [1.208, 9.465, 16.824], [1.183, 14.964, 16.82], [1.189, 20.471, 16.804], [1.582, 1.18, 16.996], [1.594, 6.685, 17.021], [1.586, 12.189, 16.981], [1.574, 17.689, 17.008], [0.074, 21.982, 17.157], [0.082, 5.473, 17.16], [0.083, 10.978, 17.164], [0.067, 16.473, 17.166], [2.76, 2.676, 17.179], [2.772, 8.186, 17.19], [2.763, 13.684, 17.18], [2.754, 19.185, 17.179], [4.323, 1.611, 17.368], [4.336, 7.115, 17.362], [4.326, 12.619, 17.366], [4.317, 18.124, 17.364], [3.877, 4.364, 17.541], [3.892, 9.866, 17.558], [3.85, 15.381, 17.548], [3.866, 20.88, 17.539], [1.298, 20.663, 20.786], [1.305, 4.149, 20.791], [1.363, 9.667, 20.816], [1.258, 15.155, 20.814], [1.239, 1.426, 20.266], [1.274, 6.923, 20.239], [1.262, 12.432, 20.271], [1.235, 17.941, 20.243], [0.164, 5.256, 19.14], [0.189, 10.777, 19.142], [0.129, 16.276, 19.147], [0.164, 21.771, 19.134], [2.499, 3.0, 19.129], [2.552, 8.489, 19.152], [2.495, 13.99, 19.132], [2.499, 19.51, 19.129], [3.097, 5.416, 20.662], [3.152, 10.884, 20.7], [3.031, 16.404, 20.654], [3.115, 21.907, 20.667], [4.861, 3.01, 20.723], [4.975, 8.505, 20.71], [4.856, 14.025, 20.732], [4.885, 19.499, 20.698], [3.997, 4.203, 19.638], [4.052, 9.685, 19.661], [3.965, 15.218, 19.652], [4.0, 20.709, 19.632], [4.158, 22.076, 22.933], [6.878, 22.082, 23.174], [6.567, 24.798, 23.178], [6.17, 27.583, 23.151], [5.694, 30.288, 23.009], [5.575, 33.076, 23.094], [5.102, 35.771, 22.935], [4.983, 38.565, 23.055], [4.525, 41.264, 22.888], [3.86, 24.801, 22.909], [3.471, 27.634, 22.896], [3.0, 30.33, 23.056], [8.324, 33.129, 22.947], [7.853, 35.82, 23.102], [7.717, 38.608, 23.032], [7.261, 41.312, 23.158], [2.992, 20.735, 25.057], [5.667, 20.624, 25.031], [5.337, 23.37, 25.049], [5.0, 26.148, 25.052], [4.595, 28.904, 25.036], [4.309, 31.691, 25.05], [3.998, 34.452, 25.041], [3.678, 37.211, 25.053], [3.4, 40.0, 25.035], [8.108, 23.518, 25.042], [7.761, 26.261, 25.033], [7.332, 28.992, 25.065], [7.033, 31.716, 25.004], [6.714, 34.447, 25.061], [6.385, 37.178, 25.007], [6.092, 39.905, 25.067], [4.166, 22.067, 27.036], [6.883, 22.067, 27.036], [6.543, 24.818, 27.036], [6.204, 27.57, 27.036], [5.864, 30.322, 27.036], [5.524, 33.074, 27.036], [5.185, 35.826, 27.036], [4.845, 38.578, 27.036], [4.505, 41.33, 27.036], [3.826, 24.818, 27.036], [3.486, 27.57, 27.036], [3.146, 30.322, 27.036], [8.242, 33.074, 27.036], [7.902, 35.826, 27.036], [7.562, 38.578, 27.036], [7.223, 41.33, 27.036], [2.977, 20.691, 28.982], [5.694, 20.691, 28.982], [5.354, 23.442, 28.982], [5.015, 26.194, 28.982], [4.675, 28.946, 28.982], [4.335, 31.698, 28.982], [3.996, 34.45, 28.982], [3.656, 37.202, 28.982], [3.316, 39.954, 28.982], [8.072, 23.442, 28.982], [7.732, 26.194, 28.982], [7.392, 28.946, 28.982], [7.053, 31.698, 28.982], [6.713, 34.45, 28.982], [6.373, 37.202, 28.982], [6.034, 39.954, 28.982]]}, "structure_relaxed_by_DFT": {"cell_angstrom": [[5.435, 0.0, 0.0], [0.0, 22.015, 0.0], [0.0, 0.0, 34.482]], "elements": ["Ta", "Ta", "Ta", "Ta", "O", "O", "O", "O", "O", "O", "O", "O", "Na", "Na", "Na", "Na", "Na", "Na", "Na", "Na", "O", "O", "O", "O", "O", "O", "O", "O", "O", "O", "O", "O", "O", "O", "O", "O", "Ta", "Ta", "Ta", "Ta", "Ta", "Ta", "Ta", "Ta", "O", "O", "O", "O", "O", "O", "O", "O", "Na", "Na", "Na", "Na", "Na", "Na", "Na", "Na", "O", "O", "O", "O", "O", "O", "O", "O", "O", "O", "O", "O", "O", "O", "O", "O", "Ta", "Ta", "Ta", "Ta", "Ta", "Ta", "Ta", "Ta", "O", "O", "O", "O", "O", "O", "O", "O", "Na", "Na", "Na", "Na", "Na", "Na", "Na", "Na", "O", "O", "O", "O", "O", "O", "O", "O", "O", "O", "O", "O", "O", "O", "O", "O", "Ta", "Ta", "Ta", "Ta", "Ta", "Ta", "Ta", "Ta", "O", "O", "O", "O", "O", "O", "O", "O", "Na", "Na", "Na", "Na", "Na", "Na", "Na", "Na", "O", "O", "O", "O", "O", "O", "O", "O", "O", "O", "O", "O", "O", "O", "O", "O", "Ta", "Ta", "Ta", "Ta", "Pd", "Pd", "Pd", "Pd", "Pd", "Pd", "Pd", "Pd", "Pd", "Pd", "Pd", "Pd", "Pd", "Pd", "Pd", "Pd", "Pd", "Pd", "Pd", "Pd", "Pd", "Pd", "Pd", "Pd", "Pd", "Pd", "Pd", "Pd", "Pd", "Pd", "Pd", "Pd", "Pd", "Pd", "Pd", "Pd", "Pd", "Pd", "Pd", "Pd", "Pd", "Pd", "Pd", "Pd", "Pd", "Pd", "Pd", "Pd", "Pd", "Pd", "Pd", "Pd", "Pd", "Pd", "Pd", "Pd", "Pd", "Pd", "Pd", "Pd", "Pd", "Pd", "Pd", "Pd"], "positions_angstrom": [[1.242, 20.54, 6.962], [1.242, 4.029, 6.962], [1.242, 9.533, 6.962], [1.242, 15.036, 6.962], [2.192, 21.663, 5.887], [2.192, 5.152, 5.887], [2.192, 10.656, 5.887], [2.192, 16.16, 5.887], [0.294, 2.871, 5.948], [0.294, 8.375, 5.948], [0.294, 13.879, 5.948], [0.294, 19.383, 5.948], [3.816, 6.709, 6.636], [3.816, 12.213, 6.636], [3.816, 17.716, 6.636], [3.816, 1.205, 6.636], [3.951, 3.98, 5.5], [3.951, 9.484, 5.5], [3.951, 14.988, 5.5], [3.951, 20.492, 5.5], [5.234, 21.787, 7.498], [5.234, 5.275, 7.498], [5.234, 10.779, 7.498], [5.234, 16.283, 7.498], [2.85, 2.97, 7.484], [2.85, 8.474, 7.484], [2.85, 13.977, 7.484], [2.85, 19.481, 7.484], [1.143, 3.884, 9.1], [1.143, 9.388, 9.1], [1.143, 14.891, 9.1], [1.143, 20.395, 9.1], [1.625, 1.133, 9.268], [1.625, 6.637, 9.268], [1.625, 12.141, 9.268], [1.625, 17.645, 9.268], [0.058, 0.085, 9.435], [0.058, 5.589, 9.435], [0.058, 11.093, 9.435], [0.058, 16.596, 9.435], [2.795, 2.81, 9.454], [2.795, 8.314, 9.454], [2.795, 13.818, 9.454], [2.795, 19.322, 9.454], [4.304, 1.579, 9.598], [4.304, 7.083, 9.598], [4.304, 12.587, 9.598], [4.304, 18.091, 9.598], [3.91, 4.309, 9.819], [3.91, 9.813, 9.819], [3.91, 15.317, 9.819], [3.91, 20.821, 9.819], [2.743, 0.162, 11.366], [2.743, 5.666, 11.366], [2.743, 11.17, 11.366], [2.743, 16.674, 11.366], [5.417, 2.945, 11.358], [5.417, 8.448, 11.358], [5.417, 13.952, 11.358], [5.417, 19.456, 11.358], [0.402, 5.394, 11.372], [0.402, 10.897, 11.372], [0.402, 16.401, 11.372], [0.402, 21.905, 11.372], [2.32, 2.685, 11.369], [2.32, 8.188, 11.369], [2.32, 13.692, 11.369], [2.32, 19.196, 11.369], [3.858, 4.342, 13.015], [3.858, 9.846, 13.015], [3.858, 15.35, 13.015], [3.858, 20.854, 13.015], [4.294, 1.59, 13.015], [4.294, 7.094, 13.015], [4.294, 12.598, 13.015], [4.294, 18.102, 13.015], [2.717, 2.752, 13.304], [2.717, 8.256, 13.304], [2.717, 13.76, 13.304], [2.717, 19.263, 13.304], [0.0, 0.0, 13.304], [0.0, 5.504, 13.304], [0.0, 11.008, 13.304], [0.0, 16.511, 13.304], [1.574, 1.166, 13.629], [1.575, 6.67, 13.629], [1.574, 12.174, 13.63], [1.573, 17.676, 13.629], [1.142, 3.914, 13.587], [1.143, 9.418, 13.588], [1.141, 14.921, 13.588], [1.141, 20.425, 13.588], [2.7, 5.31, 15.245], [2.698, 10.809, 15.239], [2.691, 16.316, 15.247], [2.695, 21.818, 15.244], [0.025, 2.603, 15.239], [0.029, 8.111, 15.243], [0.025, 13.609, 15.238], [0.02, 19.111, 15.238], [5.023, 0.055, 15.244], [5.032, 5.557, 15.246], [5.028, 11.053, 15.246], [5.023, 16.562, 15.247], [3.128, 2.876, 15.244], [3.128, 8.38, 15.247], [3.126, 13.892, 15.243], [3.121, 19.387, 15.243], [1.203, 3.958, 16.788], [1.21, 9.461, 16.805], [1.186, 14.961, 16.802], [1.191, 20.467, 16.788], [1.58, 1.179, 16.974], [1.591, 6.683, 16.991], [1.584, 12.187, 16.95], [1.571, 17.688, 16.98], [0.073, 21.978, 17.151], [0.081, 5.467, 17.154], [0.082, 10.974, 17.154], [0.066, 16.47, 17.158], [2.757, 2.672, 17.17], [2.768, 8.179, 17.178], [2.758, 13.678, 17.169], [2.749, 19.181, 17.17], [4.327, 1.61, 17.352], [4.338, 7.112, 17.345], [4.329, 12.618, 17.347], [4.319, 18.123, 17.349], [3.881, 4.359, 17.529], [3.894, 9.86, 17.542], [3.854, 15.374, 17.534], [3.866, 20.874, 17.526], [1.284, 20.656, 20.794], [1.312, 4.141, 20.799], [1.356, 9.658, 20.806], [1.254, 15.146, 20.806], [1.25, 1.419, 20.263], [1.287, 6.917, 20.244], [1.262, 12.427, 20.284], [1.222, 17.936, 20.248], [0.172, 5.255, 19.127], [0.188, 10.781, 19.126], [0.129, 16.277, 19.133], [0.16, 21.769, 19.123], [2.504, 2.99, 19.115], [2.549, 8.481, 19.131], [2.494, 13.978, 19.114], [2.493, 19.501, 19.112], [3.099, 5.413, 20.646], [3.13, 10.891, 20.665], [3.018, 16.401, 20.631], [3.096, 21.908, 20.643], [4.876, 2.991, 20.688], [4.976, 8.493, 20.667], [4.866, 14.003, 20.686], [4.878, 19.485, 20.67], [4.003, 4.197, 19.63], [4.047, 9.688, 19.645], [3.961, 15.214, 19.638], [3.989, 20.708, 19.623], [4.156, 22.079, 22.885], [6.872, 22.081, 23.132], [6.556, 24.792, 23.139], [6.156, 27.588, 23.123], [5.719, 30.292, 22.955], [5.557, 33.078, 23.067], [5.117, 35.777, 22.876], [4.961, 38.57, 23.015], [4.536, 41.273, 22.851], [3.841, 24.797, 22.861], [3.447, 27.618, 22.86], [3.026, 30.32, 23.018], [8.306, 33.115, 22.882], [7.87, 35.814, 23.074], [7.696, 38.601, 22.967], [7.265, 41.303, 23.13], [3.005, 20.712, 24.985], [5.668, 20.651, 24.971], [5.325, 23.394, 24.991], [4.984, 26.168, 24.982], [4.614, 28.924, 24.981], [4.306, 31.693, 24.977], [3.995, 34.448, 24.976], [3.683, 37.202, 24.978], [3.376, 39.974, 24.981], [8.105, 23.488, 24.985], [7.756, 26.229, 24.973], [7.352, 28.973, 24.998], [7.036, 31.706, 24.94], [6.71, 34.447, 24.991], [6.386, 37.188, 24.943], [6.067, 39.922, 25.0], [4.164, 22.065, 26.936], [6.881, 22.065, 26.936], [6.542, 24.816, 26.936], [6.202, 27.568, 26.936], [5.862, 30.32, 26.936], [5.523, 33.072, 26.936], [5.183, 35.824, 26.936], [4.843, 38.576, 26.936], [4.504, 41.328, 26.936], [3.824, 24.816, 26.936], [3.485, 27.568, 26.936], [3.145, 30.32, 26.936], [8.24, 33.072, 26.936], [7.9, 35.824, 26.936], [7.561, 38.576, 26.936], [7.221, 41.328, 26.936], [2.975, 20.689, 28.882], [5.693, 20.689, 28.882], [5.353, 23.44, 28.882], [5.013, 26.192, 28.882], [4.674, 28.944, 28.882], [4.334, 31.696, 28.882], [3.994, 34.448, 28.882], [3.654, 37.2, 28.882], [3.315, 39.952, 28.882], [8.07, 23.44, 28.882], [7.731, 26.192, 28.882], [7.391, 28.944, 28.882], [7.051, 31.696, 28.882], [6.712, 34.448, 28.882], [6.372, 37.2, 28.882], [6.032, 39.952, 28.882]]}, "notes_on_the_results": {"warnings": ["The film wasn't laid on the reconstruction whose surface energy is given, but on a costlier one. On the lower one its height, its structure and any barrier could differ a good deal."], "why_null": "Values of work_of_adhesion_J_per_m2, work_to_part_J_per_m2, work_to_part_before_sides_relax_J_per_m2, work_to_part_by_PET_MAD_J_per_m2, given_back_as_sides_relax_J_per_m2, contact_angle_degrees, electron_barrier_with_HSE06_edges_eV and barrier_range_over_the_middle_atoms_eV that aren't known to be sound are left out."}, "run_times": ["search of a film's placings with PET-MAD (224 atoms): 201 s on 16 vCPUs (AMD EPYC).", "r²SCAN+rVV10 relaxation of a slab, 5 runs (64 to 224 atoms): 56 to 623 s each on 16 vCPUs (AMD EPYC, Intel Xeon).", "r²SCAN+rVV10 levels of a slab (224 atoms): 208 s on 16 vCPUs (AMD EPYC)."]}